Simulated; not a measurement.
{"material": "amorphous SiO₂/largely crystalline HfO₂ with an oxide layer of 75% Dy and 25% Rb", "family": "dipole layers between amorphous silica and largely crystalline hafnia", "design": {"dopant": "Rb", "codopant": "Dy", "share": 75}, "added_cations_1e14_per_cm2": {"Dy": 5.44, "Rb": 1.81}, "method": "Learned potentials made this structure. NEP89 quenched the two films, and PET-MAD relaxed them, and then, with every mass set to 25 u, melted the middle of the stack at 5000 K, held it at 3200 K for 4.5 ps, cooled it to 1400 K in 9 ps and then to 100 K, and relaxed it. r²SCAN in our DFT code at 500 eV (PAW, Γ point, dipole correction) then relaxed it for up to 12 steps, towards 0.12 eV/Å. Atoms tagged 0 stayed where the potentials put them, and those tagged 2 moved as one body. The undoped stacks' and crystalline oxides' values were calculated beforehand in our DFT code, with the same PAW files. A threshold shift is the vacuum step of a blank, which is the same stack with a layer of HfO₂, less this stack's. The learned potential is poor for open 4f shells, so it melted Y in place of Dy, and only the DFT relaxation tells the two apart. There Dy is trivalent, with its 4f electrons held in the core, so their levels are left out of the gap.", "check_against_measurements": "This method missed its check: for six elements, differences between mean shifts were 0.32 V off, where 0.25 was allowed and predicting no change gives 0.44. That supports a large change's direction, and not its size. The other quantities are unchecked. Measured with Dy alone, in other stacks: about −0.25 V from a 1 nm cap, of which an unknown share reached the interface (Van Elshocht et al., Journal of Vacuum Science and Technology B 27, 209, 2009). No measured shift was compared for Rb.", "limits": "There is no silicon channel, gate metal or fixed charge, and the layer was put at the interface by hand. The potentials have no explicit long-range electrostatics. PET-MAD's energies favour large dipoles more than r²SCAN's do, so it probably exaggerates differences between layers. The slab's free faces can set its gap. The melt's height is fixed by an assumed volume for each oxide, which the added thickness mostly repeats.", "note": "This is one small glass. Its step scatters from glass to glass by 0.6 to 1.2 V, depending on the layer, so only the mean of many is a prediction. A state's shares are as our DFT code divides it among the atoms, and another division would give other shares.", "caution": "Some of these results are doubtful; see the notes after them.", "zero_of_the_shifts": "The blank only adds HfO₂ to HfO₂, which should shift nothing, yet its vacuum step lies 0.26 ± 0.05 V from that of the stack with no layer, for an unknown cause. So the zero of these shifts is unsure by about that much, and those from the blank were mostly more negative than the measured ones.", "threshold_shift_of_all_cells_V": {"mean": -0.789, "standard_error": 0.092, "cells": 127, "mean_from_the_stack_with_no_layer": -0.521}, "r2SCAN": {"vacuum_step_hafnia_less_silica_eV": -0.403, "slab_gap_eV": 4.458, "highest_filled_state_shares": {"O": 0.95, "Si": 0.02, "Hf": 0.02, "Dy": 0.01, "Rb": 0.0}, "lowest_empty_state_shares": {"O": 0.65, "Si": 0.14, "Hf": 0.07, "Dy": 0.11, "Rb": 0.03}, "threshold_shift_V": -1.223, "largest_force_left_eV_per_angstrom": 0.104, "dopants": {"Dy": {"effective_coordination_number": 5.34, "oxygen_bond_angstrom": 2.24, "share_of_its_oxygens_on_Si": 0.46, "share_of_its_oxygens_on_Hf": 0.58}, "Rb": {"effective_coordination_number": 7.31, "oxygen_bond_angstrom": 3.064, "share_of_its_oxygens_on_Si": 0.88, "share_of_its_oxygens_on_Hf": 0.19}}, "Si_O_Si_bridges": 42, "oxygens_on_one_Si": 12, "O_O_bonds": 0}, "structure_from_the_learned_potentials": {"cell_angstrom": [10.5, 10.5, 29.0], "elements": "O Si O O O O O O O O O O O Si Si Si O O Si Si O O O O Si Si O Si Si O Si O Si O O O O Si O Si Si O O O Si O O O O O Si O O O O O O O Si O Si O Si O O Si Si Si Si O O O O Hf O O O Hf O O O Hf O O Hf O O Hf Hf O O Hf O O O O Hf O O O O Hf Hf O Hf O Hf Hf O Hf O O O Hf O O Hf O O Hf O O O Hf Hf O Hf O O O O Hf Hf O O Hf O O O O O Hf O O O O Dy Dy Rb O O O O O Rb Dy Dy Dy O O O Dy", "tags": "100110001110111100110010000011100110110001111101011010011110000111001100121121222111221122211111122121222221211212221121221121112212211221112221111111111111111111", "positions_angstrom": [[4.025, 0.953, 14.068], [8.002, 7.991, 6.006], [7.133, 3.147, 7.377], [7.891, 6.524, 9.385], [0.708, 4.549, 9.488], [8.863, 3.274, 5.469], [6.727, 7.056, 5.619], [1.797, 2.548, 8.456], [2.096, 8.762, 12.421], [4.14, 5.208, 15.804], [5.792, 5.459, 10.492], [3.029, 1.208, 6.542], [8.097, 10.243, 11.576], [5.688, 8.819, 15.471], [9.88, 3.457, 11.98], [2.773, 7.825, 11.323], [7.755, 9.486, 5.344], [6.931, 1.698, 5.12], [4.432, 5.35, 11.454], [5.628, 0.87, 13.785], [6.109, 5.636, 7.752], [7.339, 0.576, 7.48], [5.851, 0.911, 12.151], [2.779, 5.827, 8.358], [5.842, 5.8, 6.165], [6.678, 1.872, 8.247], [9.803, 2.257, 7.925], [6.895, 0.259, 5.922], [4.748, 9.051, 9.423], [1.737, 6.844, 10.527], [0.784, 3.802, 13.909], [10.271, 7.116, 8.137], [10.006, 3.238, 6.606], [1.267, 9.951, 14.648], [3.974, 6.862, 11.843], [5.298, 10.439, 5.924], [5.066, 4.662, 12.754], [6.792, 0.466, 10.918], [10.113, 4.796, 7.052], [2.876, 5.554, 6.758], [8.895, 7.682, 8.796], [7.058, 1.709, 9.837], [8.43, 4.081, 11.924], [5.944, 9.893, 10.062], [8.84, 8.749, 11.698], [1.228, 7.252, 14.334], [8.03, 8.326, 7.591], [3.188, 4.649, 10.66], [1.516, 6.285, 6.173], [6.198, 9.977, 14.442], [0.996, 8.685, 13.654], [4.183, 9.732, 8.09], [4.307, 9.245, 16.305], [0.881, 2.665, 5.957], [4.234, 6.1, 6.034], [9.311, 8.541, 10.109], [6.291, 2.18, 14.414], [3.447, 8.948, 10.363], [2.045, 5.444, 9.761], [3.01, 3.944, 6.564], [10.464, 6.344, 6.713], [6.355, 4.455, 5.35], [4.367, 0.51, 7.127], [10.209, 2.585, 13.394], [10.343, 2.522, 10.643], [6.302, 6.313, 9.19], [2.219, 2.569, 6.876], [7.271, 3.165, 5.764], [0.349, 2.961, 9.147], [5.36, 7.609, 9.122], [9.401, 7.14, 5.707], [5.075, 1.674, 8.03], [7.311, 7.26, 20.208], [9.159, 10.081, 23.452], [3.844, 9.949, 19.996], [8.601, 6.877, 18.13], [5.659, 8.617, 22.059], [9.136, 5.787, 19.74], [2.159, 0.84, 21.872], [2.16, 3.366, 22.06], [7.41, 0.874, 23.828], [7.415, 8.537, 18.496], [5.733, 2.029, 18.354], [3.956, 7.227, 20.198], [7.408, 7.499, 22.348], [3.907, 6.125, 23.82], [0.458, 9.93, 19.937], [3.831, 3.054, 18.273], [2.16, 10.082, 23.453], [3.91, 8.933, 23.88], [9.157, 0.835, 21.869], [5.681, 0.609, 19.799], [3.852, 1.979, 20.134], [7.432, 1.987, 20.264], [0.419, 4.767, 19.866], [0.376, 7.247, 20.014], [7.428, 3.169, 18.599], [3.909, 0.875, 23.823], [2.159, 8.615, 22.061], [5.501, 7.098, 18.108], [5.66, 6.091, 21.867], [2.252, 5.762, 19.648], [3.909, 2.25, 22.353], [9.159, 3.36, 22.064], [5.659, 4.834, 23.449], [7.406, 3.685, 23.878], [3.908, 7.501, 22.35], [2.129, 0.563, 19.774], [7.408, 8.933, 23.875], [3.953, 8.568, 18.515], [0.289, 7.187, 16.817], [0.41, 3.682, 23.878], [2.142, 1.752, 18.14], [5.66, 10.084, 23.452], [9.161, 8.612, 22.06], [0.406, 6.123, 23.828], [9.213, 0.522, 19.743], [2.478, 7.091, 18.109], [9.162, 6.084, 21.868], [0.496, 8.437, 18.375], [2.153, 6.089, 21.87], [3.91, 3.684, 23.878], [8.998, 1.821, 18.182], [5.817, 6.087, 16.273], [0.409, 7.495, 22.354], [3.87, 2.343, 16.426], [5.69, 5.818, 19.722], [2.165, 9.638, 17.999], [0.41, 8.932, 23.88], [7.408, 6.126, 23.82], [5.693, 9.662, 18.387], [2.159, 4.833, 23.451], [7.408, 2.247, 22.354], [9.061, 4.406, 17.948], [7.432, 4.652, 20.025], [0.41, 2.247, 22.352], [5.659, 3.367, 22.058], [7.488, 9.987, 20.002], [6.027, 4.592, 17.852], [9.23, 9.488, 18.156], [5.662, 0.841, 21.871], [9.159, 4.832, 23.452], [0.407, 0.872, 23.824], [0.402, 1.944, 20.218], [4.01, 4.67, 19.737], [0.346, 4.59, 15.285], [2.868, 0.39, 15.93], [0.392, 3.162, 18.395], [8.904, 0.465, 15.038], [2.209, 4.449, 17.951], [7.91, 7.54, 12.203], [7.364, 5.494, 15.099], [6.973, 8.366, 16.406], [0.506, 4.589, 12.457], [2.281, 1.058, 11.926], [2.055, 6.114, 16.0], [7.2, 5.604, 12.792], [9.211, 5.844, 16.267], [2.277, 3.303, 14.05], [10.062, 8.94, 12.797], [5.302, 7.407, 14.795], [4.385, 3.329, 14.576]]}, "structure_after_r2SCAN": {"cell_angstrom": [10.5, 10.5, 29.0], "elements": "O Si O O O O O O O O O O O Si Si Si O O Si Si O O O O Si Si O Si Si O Si O Si O O O O Si O Si Si O O O Si O O O O O Si O O O O O O O Si O Si O Si O O Si Si Si Si O O O O Hf O O O Hf O O O Hf O O Hf O O Hf Hf O O Hf O O O O Hf O O O O Hf Hf O Hf O Hf Hf O Hf O O O Hf O O Hf O O Hf O O O Hf Hf O Hf O O O O Hf Hf O O Hf O O O O O Hf O O O O Dy Dy Rb O O O O O Rb Dy Dy Dy O O O Dy", "tags": "100110001110111100110010000011100110110001111101011010011110000111001100121121222111221122211111122121222221211212221121221121112212211221112221111111111111111111", "positions_angstrom": [[3.936, 0.873, 13.809], [8.002, 7.991, 6.006], [7.133, 3.147, 7.377], [7.9, 6.514, 9.38], [0.668, 4.548, 9.452], [8.863, 3.274, 5.469], [6.727, 7.056, 5.619], [1.797, 2.548, 8.456], [2.013, 8.822, 12.286], [4.076, 5.136, 15.478], [5.74, 5.48, 10.433], [3.029, 1.208, 6.542], [8.066, 10.288, 11.553], [5.583, 8.694, 15.072], [9.774, 3.401, 11.877], [2.736, 7.838, 11.262], [7.755, 9.486, 5.344], [6.931, 1.698, 5.12], [4.365, 5.343, 11.376], [5.534, 0.796, 13.563], [6.109, 5.636, 7.752], [7.339, 0.576, 7.48], [5.73, 0.956, 11.938], [2.779, 5.827, 8.358], [5.842, 5.8, 6.165], [6.678, 1.872, 8.247], [9.803, 2.257, 7.925], [6.895, 0.259, 5.922], [4.789, 9.052, 9.398], [1.692, 6.87, 10.458], [0.735, 3.678, 13.735], [10.271, 7.116, 8.137], [10.006, 3.238, 6.606], [1.146, 9.863, 14.556], [3.894, 6.835, 11.796], [5.298, 10.439, 5.924], [5.034, 4.612, 12.617], [6.792, 0.491, 10.835], [10.113, 4.796, 7.052], [2.876, 5.554, 6.758], [8.895, 7.682, 8.796], [7.1, 1.752, 9.808], [8.337, 4.033, 11.743], [6.032, 9.89, 9.938], [8.76, 8.773, 11.638], [1.169, 7.156, 14.044], [8.03, 8.326, 7.591], [3.12, 4.624, 10.616], [1.516, 6.285, 6.173], [6.106, 9.857, 14.062], [0.917, 8.645, 13.514], [4.183, 9.732, 8.09], [4.21, 9.119, 15.905], [0.881, 2.665, 5.957], [4.234, 6.1, 6.034], [9.282, 8.592, 10.067], [6.221, 2.057, 14.247], [3.511, 8.945, 10.361], [1.994, 5.449, 9.732], [3.01, 3.944, 6.564], [10.464, 6.344, 6.713], [6.355, 4.455, 5.35], [4.367, 0.51, 7.127], [10.086, 2.524, 13.276], [10.316, 2.47, 10.579], [6.31, 6.329, 9.166], [2.219, 2.569, 6.876], [7.271, 3.165, 5.764], [0.337, 2.955, 9.122], [5.381, 7.618, 9.063], [9.401, 7.14, 5.707], [5.075, 1.674, 8.03], [7.23, 7.202, 19.788], [9.074, 10.027, 23.022], [3.779, 9.91, 19.587], [8.429, 6.761, 17.69], [5.574, 8.563, 21.629], [9.042, 5.722, 19.317], [2.074, 0.786, 21.442], [2.075, 3.312, 21.63], [7.325, 0.82, 23.398], [7.339, 8.466, 18.084], [5.664, 1.96, 17.967], [3.874, 7.181, 19.79], [7.323, 7.445, 21.918], [3.822, 6.071, 23.39], [0.378, 9.874, 19.524], [3.772, 3.021, 17.926], [2.075, 10.028, 23.023], [3.825, 8.879, 23.45], [9.072, 0.781, 21.439], [5.619, 0.532, 19.383], [3.753, 1.933, 19.723], [7.38, 1.919, 19.836], [0.328, 4.706, 19.434], [0.276, 7.189, 19.595], [7.351, 3.1, 18.188], [3.824, 0.821, 23.393], [2.074, 8.562, 21.631], [5.409, 7.025, 17.723], [5.575, 6.038, 21.437], [2.16, 5.705, 19.264], [3.824, 2.196, 21.923], [9.074, 3.306, 21.634], [5.574, 4.78, 23.019], [7.321, 3.631, 23.448], [3.823, 7.447, 21.92], [2.045, 0.516, 19.358], [7.323, 8.879, 23.445], [3.888, 8.508, 18.132], [0.194, 7.107, 16.483], [0.326, 3.628, 23.448], [2.054, 1.689, 17.708], [5.575, 10.03, 23.022], [9.076, 8.558, 21.63], [0.322, 6.069, 23.398], [9.136, 0.467, 19.313], [2.393, 7.046, 17.73], [9.078, 6.03, 21.438], [0.444, 8.393, 17.978], [2.068, 6.035, 21.44], [3.825, 3.63, 23.448], [8.916, 1.747, 17.735], [5.757, 6.011, 15.932], [0.324, 7.441, 21.924], [3.829, 2.28, 16.116], [5.615, 5.749, 19.333], [2.115, 9.588, 17.621], [0.325, 8.878, 23.45], [7.324, 6.072, 23.39], [5.62, 9.597, 17.967], [2.074, 4.779, 23.022], [7.323, 2.194, 21.924], [8.976, 4.337, 17.548], [7.351, 4.58, 19.619], [0.325, 2.193, 21.922], [5.574, 3.313, 21.628], [7.416, 9.923, 19.578], [5.914, 4.507, 17.475], [9.154, 9.402, 17.734], [5.577, 0.787, 21.441], [9.074, 4.778, 23.022], [0.322, 0.818, 23.394], [0.317, 1.894, 19.773], [3.928, 4.628, 19.375], [0.369, 4.444, 15.135], [2.787, 0.341, 15.679], [0.319, 3.115, 17.943], [8.777, 0.397, 14.893], [2.152, 4.406, 17.58], [7.798, 7.574, 12.08], [7.296, 5.374, 14.779], [6.87, 8.261, 16.006], [0.4, 4.535, 12.343], [2.362, 1.044, 11.567], [2.017, 6.039, 15.724], [7.118, 5.59, 12.578], [9.157, 5.756, 15.888], [2.214, 3.132, 13.756], [9.971, 8.911, 12.723], [5.246, 7.277, 14.38], [4.32, 3.244, 14.302]]}, "notes_on_the_results": {"known_limit": "Where our DFT code holds a lanthanide's 4f shell in the core, it uses pslibrary's PAW files with an added f projector. That projector was set by agreement with VASP, so a repeat in VASP isn't wholly independent. "}, "run_times": ["melt and quench of 2 cells with the learned potential PET-MAD, 64 runs (162 atoms): 2,013 to 7,165 s each on 4 vCPUs (AMD EPYC, Intel Xeon).", "r²SCAN relaxation in our DFT code, 127 runs (162 atoms): 134 to 1,082 s each on 16 vCPUs (AMD EPYC, Intel Xeon).", "HSE06 single point in our DFT code, 4 runs (162 atoms): 441 to 840 s each on 16 vCPUs (AMD EPYC, Intel Xeon)."]}